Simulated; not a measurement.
{"formula": "SrTa2O6", "space_group": "Pnma", "property": "core-level shift in X-ray photoemission", "of": {"line": "O 1s", "reference": "IrO₂, in space group 136"}, "method": {"name": "r²SCAN without spin–orbit coupling, with a core electron taken out of one atom in a supercell of 72 atoms, and the valence electrons relaxed (ΔSCF). Our own script subtracts the reference crystal's result", "program": "VASP 6.6.1, with our DFT code and pydefect 0.10.1 for a charged supercell's images", "known_error": "In our tests on 16 lines of oxides with a gap, 11 shifts were 0.4 to 1.5 eV above the measured ones, by 1.1 on average, and the others, which were Ti's and those of the narrow-gap Bi₂O₂Se, were up to 0.8 below them."}, "notes": ["The hole leaves the supercell charged. The screening part includes a correction of +0.46 eV for its periodic images, with the electrons' permittivity of 4.1 to 4.9 that our DFT code gives in r²SCAN.", "Counted from the valence band's top, as the known error's measurements of such crystals are too, a shift tells as much of that top as of the atom's charge. Counted from the Fermi level, as most spectra are, the line would lie higher by up to that top's real distance from the conduction band. The top is r²SCAN's, whose error differs between kinds of state, so a small shift between two crystals with unlike tops may be the functional's.", "The sites of O are numbered as the structure lists them, and a value without a site is the mean over its atoms.", "A positive shift is a higher binding energy than the reference's. The initial-state part is from the level's depth in the ground state, and the screening part is positive where the hole is screened less well than in the reference. Satellites, vibrations and surfaces are left out.", "The level's depth is from the crystal's own cell, and the screening part from two runs of the supercell with the same settings, with the hole and without. There the hole's atom is a species of its own, and the others may have softer PAW files.", "The reference was calculated at its measured structure.", "The remaining notes are on the crystal's structure and ground state.", "In a wide-gap oxide of Ti, V, Nb, Ta, Mo or W, the gap in r²SCAN is typically 0 to 15% below the measured edge of absorption, by our tests."], "structure": {"cell": {"a": 11.044, "b": 7.639, "c": 5.625}, "sites": [["Sr", "4c", 0.0395, 0.25, 0.0378], ["Ta", "8d", 0.1425, 0.5043, 0.5355], ["O", "4c", 0.1459, 0.25, 0.4699], ["O", "4c", 0.3702, 0.25, 0.1384], ["O", "8d", 0.0242, 0.5336, 0.2819], ["O", "8d", 0.2135, 0.0488, 0.859]], "relaxed_in": "r²SCAN", "starting_structure": "a measured one from the Crystallography Open Database"}, "values": {"binding_energy_from_the_valence_band_top_eV": 527.75, "binding_energy_shift_eV": -2.25, "initial_state_part_eV": -3.74, "screening_part_eV": 1.5, "binding_energy_from_the_valence_band_top_by_site_eV": {"O1": 527.55, "O2": 527.58, "O3": 527.72, "O4": 527.97}, "binding_energy_shift_by_site_eV": {"O1": -2.45, "O2": -2.42, "O3": -2.28, "O4": -2.03}, "initial_state_part_by_site_eV": {"O1": -3.88, "O2": -3.91, "O3": -3.8, "O4": -3.53}, "screening_part_by_site_eV": {"O1": 1.43, "O2": 1.49, "O3": 1.53, "O4": 1.51}, "counted_from": "the valence band's top", "reference_counted_from": "the Fermi level"}, "ground_state": {"method": "r²SCAN", "program": "our DFT code", "energy_above_hull_meV_per_atom": 0, "magnetic_order": "none"}, "run_times": {"this_property": ["Our DFT code, r²SCAN DFPT permittivity and Born charges with their ground state (36 atoms, 24 k-points, 96-point k-mesh for the field's response in a reduced basis): 3.8 min on 16 vCPUs (AMD EPYC).", "pydefect, image-charge correction: 2 s on 4 vCPUs (AMD EPYC).", "Its runs, timed or not, include those on its reference."]}}